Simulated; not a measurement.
{"formula": "Sr3Ag2As4", "space_group": "C2/m", "property": "relaxed structure and formation energy", "method": {"name": "r²SCAN+rVV10", "program": "dft"}, "notes": ["A learned potential took the relaxation's first steps, and DFT finished it. No distortion of lower symmetry was looked for, except any that an order of spins or orbitals brings, so the crystal may be unstable against one.", "The hull is built from a list of measured and predicted phases of these elements, in the same method. Most of those were relaxed by a learned potential and then loosely by DFT, which in a few left the potential's cell as it was.", "In our tests the cohesive energies of 22 transition metals missed by 0.4 eV per atom on average, and a compound carries its elements' errors in proportion.", "The states at the Fermi level are averaged over about 0.1 eV.", "A label such as Sr1 counts that element's sites, in the structure's order.", "The formation energy is relative to fcc Sr (ferromagnetic in r²SCAN+rVV10, unlike the real metal; the moments lower that metal by about 8 meV per Sr atom), fcc Ag and grey As.", "Our list of phases has no other structure of this formula, so none was compared."], "structure": {"cell": {"a": 11.601, "b": 4.502, "c": 8.894, "beta": 104.32}, "sites": [["Sr", "2a", 0, 0, 0], ["Sr", "4i", 0.3531, 0, 0.3372], ["Ag", "4i", 0.3678, 0, 0.7229], ["As", "4i", 0.0752, 0, 0.3747], ["As", "4i", 0.2886, 0, 0.9659]], "relaxed_in": "r²SCAN+rVV10", "before_relaxation": {"source": "a calculated one from the Alexandria database", "space_group": "C2/m", "cell": {"a": 11.552, "b": 4.697, "c": 8.787, "beta": 101.89}, "sites": [["Sr", "2a", 0, 0, 0], ["Sr", "4i", 0.3423, 0, 0.3316], ["Ag", "4i", 0.3797, 0, 0.7236], ["As", "4i", 0.0664, 0, 0.3834], ["As", "4i", 0.284, 0, 0.9652]]}}, "values": {"formation_energy_eV_per_atom": -0.849, "energy_above_hull_meV_per_atom": 79, "cohesive_energy_eV_per_atom": 3.56, "band_gap_eV": 0.0, "states_at_fermi_level_per_eV_per_atom": 0.11, "unenhanced_sommerfeld_coefficient_mJ_per_K2_per_mol_of_atoms": 0.26, "density_g_per_cm3": 5.74, "volume_Å3_per_atom": 25.01, "magnetic_order": "none", "dimensions_of_bonding": 3, "is_polar": false, "nearest_neighbours_Å": {"Ag–As": 2.55, "Sr–As": 3.2}, "neighbours": {"Sr1": "8 As (2 at 3.23, 4 at 3.29 and 2 at 3.44 Å) and 4 Ag at 3.41 Å", "Sr2": "8 As at 3.20 to 3.58 Å and 4 Ag (2 at 3.35, 1 at 3.39 and 1 at 3.41 Å)", "Ag": "3 As (1 at 2.55 and 2 at 2.56 Å) [AgAs₃ trigonal plane]", "As1": "2 Ag at 2.56 Å (123° apart) and 6 Sr at 3.23 to 3.38 Å", "As2": "1 Ag at 2.55 Å, 2 As at 2.55 Å and 6 Sr at 3.20 to 3.58 Å"}, "shortest_distances_of_other_pairs_Å": {"Sr–Sr": 3.89}, "lowest_mixture_of_other_formulas": [{"formula": "SrAgAs", "space_group": "P6_3/mmc", "share_of_atoms": 0.667, "formation_energy_eV_per_atom": -0.923, "structure_is_from": "the Materials Project"}, {"formula": "SrAs3", "space_group": "C2/m", "share_of_atoms": 0.178, "formation_energy_eV_per_atom": -0.746, "structure_is_from": "the Materials Project"}, {"formula": "Sr3As4", "space_group": "Fdd2", "share_of_atoms": 0.156, "formation_energy_eV_per_atom": -1.163, "structure_is_from": "the Materials Project"}], "energy_above_that_mixture_meV_per_atom": 79}, "notes_on_the_results": {"notes": ["Through its 8 As, Sr1 shares faces with 6 Sr, edges with 6 Sr and 4 Ag, and corners with 8 Sr and 2 Ag. Through its 8 As, Sr2 shares faces with 6 Sr, edges with 6 Sr and 4 Ag, and corners with 8 Sr and 5 Ag. Through its 3 As, Ag shares edges with 6 Sr, and corners with 6 Sr and 2 Ag (Ag–As–Ag 123°).", "No moments survive from a start with parallel spins.", "It has no gap, as the valence and conduction bands overlap, by at least 0.31 eV."], "on_the_method": {"known_error": "On compounds with a large volume per atom in our tests, it missed measured formation enthalpies by 0.06 eV per atom and volumes by 1.7% on average. Its competing phases and elements may have used any of our builds. Put on one zero, their energies agreed within 0.13 meV per atom in nine of ten, but about one magnetic run in fifty ended in another state."}}, "run_times": {"relaxation_and_ground_state": ["The learned potential PET-MAD, first guess at the structure, which DFT may not use (9 atoms): 13 s on 4 vCPUs (AMD EPYC).", "r²SCAN+rVV10 single point, 2 runs (9 atoms): 16 s (162 k-points, light settings) and 18 s (50 k-points, spin-polarised) on 4 vCPUs (AMD EPYC).", "r²SCAN+rVV10 single point, 2 runs (9 atoms): 10 s (162 k-points, spin-polarised, light settings) and 15 s (450 k-points) on 16 vCPUs (AMD EPYC).", "r²SCAN+rVV10 relaxation, 2 runs (9 atoms): 20 s (192 k-points, 7 steps) and 33 s (450 k-points, 8 steps) on 16 vCPUs (AMD EPYC).", "r²SCAN+rVV10 single point with band energies, 3 runs (9 atoms, 200 k-points): from 11 s (bands at 264 k-points) to 12 s (bands at 57 k-points) on 16 vCPUs (AMD EPYC), summing to 34 s.", "Together these used 33 vCPU-minutes."]}}